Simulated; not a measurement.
{"material": "amorphous In₄₉Sn₂₈Si₂₃ oxide", "family": "amorphous oxide semiconductors", "design": {"base": "In", "second": "Sn", "second_percent": 28, "third": "Si", "third_percent": 23, "fourth": null, "fourth_percent": 0}, "nominal_atomic_percent": {"In": 17.79, "O": 63.7, "Si": 8.35, "Sn": 10.16}, "method": "One cell of this glass, which learned potentials quenched from the melt and DFT then relaxed. One cell's values scatter about the glass's. Springs kept the hot anions from pairing. So fast a quench leaves more disorder than a real glass has, and the composition may really crystallise or unmix. VASP then calculated the cells in r²SCAN+rVV10 at one k-point, without spin. A cell counts as relaxed if no force is over 0.15 eV/Å. A learned potential proposes how the ions follow a strain or a field, and directions in which it slides are pinned. That can leave one cell's modulus a fifth too high. The moduli are Voigt's averages, an upper bound. Neighbours are counted within 1.32 times the cation's usual distance to its three nearest anions, and their means are over the cations. The mean bond length averages each kind of bond's median. The formation energy is from the elements' crystals and molecules, whose runs had their own cutoff and k-meshes, with no correction. The electrons' responses are plain r²SCAN's. ε∞ is from our DFT code, by perturbation theory on a 3×3×3 mesh, with the cells as VASP had relaxed them. The ions' part of κ is VASP's, with Born charges from a finite field at one k-point. The spectrum is VASP's, of independent electrons on a 3×3×3 mesh, with the empty bands raised by HSE06's shift. Tauc's line is fitted where α is 30,000 to 200,000 per cm, and no gap is given where it ends well below the cells' lowest transitions. The index is at 633 nm, from our DFT code's ε∞, with that spectrum's dispersion.", "check_against_measurements": {"summary": "Against measurements on dense films and bulk glasses of oxides and oxynitrides, this method's mean error, and its root-mean-square error in a change, were: density 1% low and 5% (45 cases); Young's modulus 18% low and 21% (29 cases); index 1% high and 3% (34 cases); dielectric constant κ 3% low and 37% (76 cases); Tauc gap 13% low and 23% (31 cases, and 1 with no value). Over amorphous materials of all sorts, they were 1% high and 2% for 50 bond lengths, and 1% high and 13% for 53 coordination numbers. No formation energy or thermal conductivity was compared. Those cases had ε∞ from VASP's finite field at one k-point, so the index and κ with our DFT code's ε∞ haven't been compared with measurements.", "properties": {"density": {"bar": "met", "least_change_taken_as_resolved": "12%"}, "Young's modulus": {"bar": "missed, with an error in a change of 21% (23% among films), against a bar of 11% and 64% for predicting no change", "least_change_taken_as_resolved": "26%"}, "refractive index": {"bar": "missed, with an error in a change of 4.1% among films, against a bar of 3.5% and 19% for predicting no change", "least_change_taken_as_resolved": "7%"}, "dielectric constant κ": {"bar": "missed, with an error in a change of 37% (45% among films), against a bar of 15% and 90% for predicting no change", "least_change_taken_as_resolved": "57%"}, "mean bond length": {"bar": "missed, with an error in a change of 2.7% among films, against a bar of 2% and 22% for predicting no change", "least_change_taken_as_resolved": "4%"}, "mean coordination number": {"bar": "missed, with an error in a change of 13% (15% among films), against a bar of 10% and 69% for predicting no change", "least_change_taken_as_resolved": "17%"}}}, "atoms_in_the_cell": {"In": 18, "O": 65, "Si": 8, "Sn": 11}, "density_g_per_cm3": 6.002, "youngs_modulus_gpa": 97.892, "mean_coordination": 5.459, "mean_bond_length_angstrom": 2.04, "formation_energy_ev_per_atom": -2.054, "static_dielectric_constant": 14.91, "refractive_index": 2.01, "bulk_modulus_gpa": 111.531, "shear_modulus_gpa": 36.157, "electronic_dielectric_constant": 3.885, "hse06_gap_between_levels_at_gamma_ev": 2.727, "failures": [], "structure_from_the_learned_potential": {"cubic_cell_side_angstrom": 10.896, "positions_angstrom": {"In": [[0.135, 10.098, 6.322], [9.987, 5.047, 0.498], [10.846, 2.398, 4.985], [9.259, 1.059, 1.926], [9.283, 4.863, 7.6], [10.676, 5.802, 3.802], [3.823, 3.797, 4.741], [4.219, 5.983, 2.241], [7.171, 5.566, 1.733], [6.063, 9.064, 2.948], [0.268, 2.147, 10.096], [2.229, 10.052, 9.369], [5.772, 1.416, 6.294], [6.189, 6.006, 5.688], [3.612, 10.789, 4.404], [0.812, 9.996, 2.973], [7.433, 9.289, 7.354], [5.679, 10.567, 10.492]], "O": [[9.47, 6.941, 4.905], [5.622, 10.233, 6.77], [2.783, 5.846, 0.418], [9.732, 3.862, 3.921], [6.994, 7.948, 5.434], [5.918, 1.831, 10.518], [1.698, 2.937, 4.065], [1.932, 2.607, 8.864], [10.755, 6.348, 7.333], [10.412, 0.531, 3.636], [8.229, 8.704, 3.249], [0.411, 0.119, 9.827], [5.926, 3.029, 5.048], [10.769, 7.045, 0.073], [2.708, 0.437, 2.602], [1.708, 9.447, 4.831], [1.012, 9.067, 7.825], [6.884, 5.133, 3.745], [9.039, 9.378, 5.826], [1.975, 5.715, 8.222], [0.112, 2.257, 1.34], [8.871, 2.029, 5.847], [8.226, 3.911, 0.572], [1.996, 9.397, 1.303], [4.305, 5.998, 4.613], [0.92, 1.148, 6.365], [2.001, 8.08, 10.025], [2.654, 3.016, 0.444], [7.874, 7.608, 0.134], [7.429, 10.075, 9.432], [4.725, 9.807, 1.374], [9.694, 9.949, 0.936], [5.483, 4.771, 0.968], [4.318, 4.158, 9.621], [0.695, 5.11, 2.054], [5.883, 7.209, 2.108], [8.948, 5.808, 9.449], [9.299, 2.794, 8.472], [4.3, 8.917, 4.089], [7.715, 2.074, 3.088], [4.557, 9.391, 9.071], [0.066, 4.078, 6.504], [6.749, 4.02, 8.745], [3.317, 0.336, 10.772], [3.161, 10.866, 7.556], [0.124, 8.011, 2.582], [0.385, 4.237, 10.069], [1.519, 6.166, 5.363], [3.578, 4.002, 2.662], [5.01, 5.187, 7.171], [3.721, 1.609, 5.448], [9.473, 0.177, 7.778], [7.842, 4.77, 6.206], [3.707, 8.317, 6.699], [9.114, 6.154, 2.101], [4.632, 2.559, 7.687], [5.908, 0.204, 4.073], [2.602, 7.137, 2.86], [5.112, 1.833, 2.219], [7.109, 0.014, 1.742], [7.257, 7.453, 8.26], [7.22, 1.449, 7.815], [8.971, 1.363, 10.64], [2.535, 3.974, 6.427], [9.538, 8.417, 9.109]], "Si": [[5.205, 4.026, 8.236], [6.417, 1.091, 2.78], [8.502, 8.173, 4.809], [8.765, 1.612, 7.409], [8.292, 7.3, 9.475], [3.239, 10.474, 1.304], [4.267, 9.604, 7.488], [1.283, 5.184, 6.735]], "Sn": [[1.646, 3.333, 2.171], [0.551, 7.402, 8.838], [1.62, 7.352, 1.09], [9.285, 8.084, 1.533], [9.391, 10.377, 9.823], [4.649, 3.037, 0.715], [7.835, 3.59, 4.559], [2.377, 4.503, 9.803], [2.633, 2.001, 7.14], [2.986, 7.592, 4.897], [7.634, 2.745, 9.927]]}}, "structure_relaxed_by_dft": {"cubic_cell_side_angstrom": 10.866, "positions_angstrom": {"In": [[0.134, 10.067, 6.309], [9.975, 5.008, 0.523], [10.798, 2.389, 4.973], [9.231, 1.088, 1.909], [9.244, 4.845, 7.586], [10.652, 5.79, 3.802], [3.833, 3.8, 4.748], [4.212, 5.952, 2.242], [7.15, 5.576, 1.704], [6.044, 9.035, 2.966], [0.264, 2.154, 10.04], [2.236, 10.025, 9.347], [5.768, 1.394, 6.252], [6.177, 6.013, 5.666], [3.568, 10.762, 4.392], [0.783, 9.977, 2.958], [7.42, 9.277, 7.343], [5.685, 10.521, 10.491]], "O": [[9.454, 6.94, 4.91], [5.609, 10.188, 6.745], [2.781, 5.825, 0.421], [9.699, 3.857, 3.892], [6.964, 7.952, 5.402], [5.904, 1.814, 10.481], [1.683, 2.915, 4.069], [1.938, 2.599, 8.837], [10.726, 6.324, 7.322], [10.364, 0.549, 3.622], [8.21, 8.686, 3.229], [0.423, 0.121, 9.807], [5.912, 3.012, 5.012], [10.742, 7.023, 0.084], [2.671, 0.47, 2.594], [1.692, 9.423, 4.814], [1.005, 9.038, 7.812], [6.854, 5.141, 3.72], [9.006, 9.382, 5.803], [1.984, 5.708, 8.192], [0.096, 2.289, 1.313], [8.83, 2.021, 5.826], [8.2, 3.89, 0.578], [1.978, 9.389, 1.294], [4.294, 5.992, 4.598], [0.909, 1.145, 6.358], [2.013, 8.052, 10.006], [2.641, 3.002, 0.441], [7.841, 7.571, 0.142], [7.419, 10.025, 9.419], [4.696, 9.784, 1.395], [9.678, 9.921, 0.943], [5.475, 4.736, 0.969], [4.315, 4.135, 9.585], [0.711, 5.094, 2.057], [5.857, 7.202, 2.091], [8.919, 5.777, 9.438], [9.276, 2.778, 8.452], [4.291, 8.901, 4.109], [7.687, 2.077, 3.063], [4.551, 9.367, 9.062], [0.056, 4.063, 6.483], [6.748, 4.005, 8.7], [3.317, 0.363, 10.739], [3.15, 10.825, 7.522], [0.128, 7.982, 2.588], [0.382, 4.251, 10.01], [1.513, 6.146, 5.343], [3.567, 3.985, 2.674], [4.996, 5.151, 7.117], [3.714, 1.608, 5.425], [9.459, 0.169, 7.765], [7.823, 4.77, 6.173], [3.686, 8.267, 6.7], [9.092, 6.131, 2.109], [4.632, 2.53, 7.66], [5.905, 0.204, 4.071], [2.604, 7.134, 2.853], [5.076, 1.811, 2.206], [7.082, 0.013, 1.718], [7.233, 7.42, 8.219], [7.195, 1.415, 7.799], [8.94, 1.348, 10.605], [2.524, 3.961, 6.414], [9.511, 8.378, 9.09]], "Si": [[5.197, 4.002, 8.197], [6.394, 1.087, 2.767], [8.479, 8.169, 4.792], [8.739, 1.597, 7.388], [8.258, 7.266, 9.447], [3.219, 10.471, 1.302], [4.259, 9.562, 7.473], [1.277, 5.169, 6.718]], "Sn": [[1.651, 3.312, 2.18], [0.555, 7.376, 8.825], [1.626, 7.338, 1.092], [9.266, 8.055, 1.53], [9.381, 10.338, 9.802], [4.633, 3.012, 0.696], [7.805, 3.595, 4.525], [2.378, 4.5, 9.772], [2.626, 1.988, 7.114], [2.975, 7.57, 4.887], [7.612, 2.735, 9.904]]}}, "run_times": ["r²SCAN response to a field in our DFT code, 4 runs (99 to 102 atoms): 27 to 29 s each on one H100."]}